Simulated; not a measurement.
{"formula": "Ni3As2Se2", "space_group": "C2/m", "property": "electric field gradients and quadrupole couplings", "method": {"name": "r²SCAN", "program": "our DFT code", "known_error": "In our tests on 74 crystals, 83 quadrupole couplings of various elements lay typically 10% from the measured ones, and within 25% four times in five, though small ones can be far off."}, "notes": ["The gradients are for atoms at rest. Vzz is the tensor's principal value of largest size. A coupling is the size of eQVzz/h, for the isotope's tabulated quadrupole moment Q (Stone, IAEA, INDC(NDS)-0833, 2021). A site's number counts its element's sites in the structure's order."], "caution": "Some of these results are doubtful; see the notes after them.", "values": {"sites": {"Ni1": {"Vzz_1e21_V_per_m2": -2.07, "asymmetry": 0.76, "isotope": "61Ni", "quadrupole_coupling_size_MHz": 8.12, "highest_NQR_line_MHz": 4.43}, "Ni2": {"Vzz_1e21_V_per_m2": 0.87, "asymmetry": 0.34, "isotope": "61Ni", "quadrupole_coupling_size_MHz": 3.41, "highest_NQR_line_MHz": 1.74}, "As": {"Vzz_1e21_V_per_m2": 7.66, "asymmetry": 0.6, "Vzz_axis": "at 68° to its shortest bond (to Ni)", "isotope": "75As", "quadrupole_coupling_size_MHz": 57.6, "highest_NQR_line_MHz": 30.5}, "Se": {"Vzz_1e21_V_per_m2": -15.0, "asymmetry": 0.37}}}, "structure": {"cell": {"a": 11.514, "b": 3.615, "c": 6.191, "beta": 120.53}, "sites": [["Ni", "2a", 0, 0, 0], ["Ni", "4i", 0.263, 0, 0.2785], ["As", "4i", 0.358, 0, 0.0138], ["Se", "4i", 0.1156, 0, 0.4538]], "relaxed_in": "r²SCAN", "starting_structure": "a calculated one from the Alexandria database"}, "ground_state": {"method": "r²SCAN", "program": "our DFT code", "energy_above_hull_meV_per_atom": 47, "magnetic_order": "none"}, "notes_on_the_results": {"notes": ["By Löwdin's projections, As's p orbital along the axis of Vzz holds 1.12 electrons, and the two across it 1.21 each on average. These counts move charge from anions to cations, so they compare only between sites with like neighbours, and to about 0.03 electron. In our tests an imbalance of under 0.2 electron followed the gradient poorly.", "The gradient at Ni1 and Ni2 is less sure than the known error says. In our repeats of gradients over 0.3 × 10²¹ V/m² that passed our other checks, our DFT code's and VASP's sizes differed by over a quarter at 17 of 48 sites of Ni and 12 of 44 of Ir, against 4% of all others.", "At Ni1, Ni2 and Se, a coarser mesh of k-points may change the gradient by up to a quarter, or by 0.04 × 10²¹ V/m² where it is small."]}, "run_times": {"this_property": ["Our DFT code, r²SCAN single point with electric field gradients, 2 runs (7 atoms): 21 s (1,980 k-points) and 40 s (3,900 k-points) on 16 vCPUs (AMD EPYC).", "Our DFT code, r²SCAN single point (7 atoms, 864 k-points): 16 s on 16 vCPUs (AMD EPYC).", "Together these used 21 vCPU-minutes."]}}